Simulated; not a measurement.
{"material": "amorphous Si₀.₈Sn₀.₂O₂ on 4H-SiC", "family": "amorphous insulators on GaN and silicon carbide", "design": {"channel": "4H-SiC", "host": "Si", "guest": "Sn", "share": 0.2, "nitrogen": 0}, "what": "one periodic stack of amorphous Si₀.₈Sn₀.₂O₂ and 4H-SiC(0001), with two interfaces", "formula": "Sn7C120H24O82Si148", "method": "Quenched from the melt with the learned potential PET-MAD, and partly relaxed in r²SCAN with the channel's inner planes held. The barriers use this stack's line-up, HSE06 edges for the channel, and dielectric-dependent PBE0 edges for the vibrating glass. The channel is two mirrored halves, whose backs are capped with hydrogen and face each other across a gap.", "check_against_measurements": {"summary": "Barriers for holes were compared with 18 photoemission values from three groups, mostly of simple oxides on GaN. A change of insulator within one group's values was 0.63 eV off, against 1.03 eV for predicting no change, but among the metal oxides alone it was hardly better than predicting no change. Barriers for electrons failed the same check (1.6 eV off, no better than no change), and oxynitrides, the interface's own dipole and the other properties are unchecked.", "properties": {"barrier for holes": {"bar": "missed, with an error in a change of 0.63 eV, where 0.5 was allowed and predicting no change gives 1.03", "least_change_taken_as_resolved": "0.65 eV"}}, "failed": {"barrier for electrons": "an error in a change of 1.63 eV, against a bar of 0.50 and 1.60 for predicting no change"}}, "known_limit": "Against 12 measured cases on GaN and SiC, ten of this method's conduction edges were within about 0.8 eV, as often high as low. MgO's was about 3 eV too low, and that of an oxide of Al and Ti 1.5 eV too high. So a change in the barrier for electrons between insulators was no better than predicting none.", "caveats": ["By our own rule, a cell is partly crystallised if its cations' strongest Bragg peak is over half a perfect crystal's. Glassy ones have 0.15 to 0.4 of it, and some lie between.", "The hybrid's gaps of these glasses can miss those of real films by about 2 eV either way. Silica's is 9.9 eV against a measured 8.9 (Afanas'ev and Stesmans, 2000), and MgO's barriers on GaN are 2.3 eV for holes and 0.1 for electrons, against a measured 1.2 and 2.8 (Supardan and colleagues, 2019)."], "against_photoemission": "This very pair wasn't compared. In the check's SiO₂ on 4H-SiC, the insulator's conduction edge over the channel's valence edge is 0.13 eV above one group's measured value, and the barrier for holes is 0.88 eV above one group's measured value. This design may miss by another amount.", "quench_ps": 13.8, "partly_crystallised": false, "strongest_bragg_peak_of_the_cations": 0.192, "barriers_ev": {"electrons": 1.507, "holes": 2.694}, "r2scan_gap_at_one_k_point_ev": 0.002, "largest_force_left_ev_angstrom": 0.154, "structure_from_learned_potential": {"lattice_angstrom": [[9.228, 5.328, 0.0], [-9.228, 5.328, 0.0], [0.0, 0.0, 46.649]], "sites_fractional": [["Si", 0.995, 0.5015, 0.5874], ["Si", 0.1664, 0.8326, 0.5896], ["Si", 0.0051, 0.0036, 0.5888], ["Si", 0.1641, 0.3397, 0.5886], ["Si", 0.3357, 0.6714, 0.5873], ["Si", 0.3329, 0.1706, 0.5871], ["Si", 0.4987, 0.5008, 0.5864], ["Si", 0.6633, 0.8362, 0.5874], ["Si", 0.4989, 0.0, 0.5867], ["Si", 0.6614, 0.3335, 0.5854], ["Si", 0.8305, 0.6709, 0.5889], ["Si", 0.8292, 0.1743, 0.5883], ["C", 0.1662, 0.6679, 0.5746], ["C", 0.3306, 0.0012, 0.5748], ["C", 0.1668, 0.1721, 0.5745], ["C", 0.3324, 0.5027, 0.5742], ["C", 0.4994, 0.8357, 0.5721], ["C", 0.497, 0.3345, 0.5721], ["C", 0.665, 0.6698, 0.5741], ["C", 0.8348, 0.0043, 0.5761], ["C", 0.6624, 0.1675, 0.5728], ["C", 0.8285, 0.5029, 0.5737], ["C", 0.0006, 0.8345, 0.5749], ["C", 0.9981, 0.3357, 0.5737], ["Si", 0.1667, 0.6671, 0.534], ["Si", 0.3325, 0.9999, 0.534], ["Si", 0.1665, 0.1678, 0.534], ["Si", 0.3329, 0.5004, 0.5337], ["Si", 0.4999, 0.8335, 0.5329], ["Si", 0.4994, 0.3333, 0.5327], ["Si", 0.6665, 0.6672, 0.5337], ["Si", 0.8339, 0.001, 0.5345], ["Si", 0.666, 0.1666, 0.5331], ["Si", 0.8325, 0.5009, 0.5336], ["Si", 0.0002, 0.8332, 0.5342], ["Si", 0.9998, 0.3335, 0.5338], ["C", 0.1667, 0.5, 0.5201], ["C", 0.3333, 0.8333, 0.5201], ["C", 0.1667, 1.0, 0.5201], ["C", 0.3333, 0.3333, 0.5201], ["C", 0.5, 0.6667, 0.5201], ["C", 0.5, 0.1667, 0.5201], ["C", 0.6667, 0.5, 0.5201], ["C", 0.8333, 0.8333, 0.5201], ["C", 0.6667, 1.0, 0.5201], ["C", 0.8333, 0.3333, 0.5201], ["C", 0.0, 0.6667, 0.5201], ["C", 0.0, 0.1667, 0.5201], ["Si", 0.1667, 0.5, 0.4795], ["Si", 0.3333, 0.8333, 0.4795], ["Si", 0.1667, 1.0, 0.4795], ["Si", 0.3333, 0.3333, 0.4795], ["Si", 0.5, 0.6667, 0.4795], ["Si", 0.5, 0.1667, 0.4795], ["Si", 0.6667, 0.5, 0.4795], ["Si", 0.8333, 0.8333, 0.4795], ["Si", 0.6667, 1.0, 0.4795], ["Si", 0.8333, 0.3333, 0.4795], ["Si", 0.0, 0.6667, 0.4795], ["Si", 0.0, 0.1667, 0.4795], ["C", 0.1667, 0.6667, 0.466], ["C", 0.3333, 0.0, 0.466], ["C", 0.1667, 0.1667, 0.466], ["C", 0.3333, 0.5, 0.466], ["C", 0.5, 0.8333, 0.466], ["C", 0.5, 0.3333, 0.466], ["C", 0.6667, 0.6667, 0.466], ["C", 0.8333, 0.0, 0.466], ["C", 0.6667, 0.1667, 0.466], ["C", 0.8333, 0.5, 0.466], ["C", 0.0, 0.8333, 0.466], ["C", 0.0, 0.3333, 0.466], ["Si", 0.1667, 0.6667, 0.4255], ["Si", 0.3333, 0.0, 0.4255], ["Si", 0.1667, 0.1667, 0.4255], ["Si", 0.3333, 0.5, 0.4255], ["Si", 0.5, 0.8333, 0.4255], ["Si", 0.5, 0.3333, 0.4255], ["Si", 0.6667, 0.6667, 0.4255], ["Si", 0.8333, 0.0, 0.4255], ["Si", 0.6667, 0.1667, 0.4255], ["Si", 0.8333, 0.5, 0.4255], ["Si", 0.0, 0.8333, 0.4255], ["Si", 0.0, 0.3333, 0.4255], ["C", 1.0, 0.5, 0.4122], ["C", 0.1667, 0.8333, 0.4122], ["C", 0.0, 0.0, 0.4122], ["C", 0.1667, 0.3333, 0.4122], ["C", 0.3333, 0.6667, 0.4122], ["C", 0.3333, 0.1667, 0.4122], ["C", 0.5, 0.5, 0.4122], ["C", 0.6667, 0.8333, 0.4122], ["C", 0.5, 1.0, 0.4122], ["C", 0.6667, 0.3333, 0.4122], ["C", 0.8333, 0.6667, 0.4122], ["C", 0.8333, 0.1667, 0.4122], ["Si", 1.0, 0.5, 0.3716], ["Si", 0.1667, 0.8333, 0.3716], ["Si", 0.0, 0.0, 0.3716], ["Si", 0.1667, 0.3333, 0.3716], ["Si", 0.3333, 0.6667, 0.3716], ["Si", 0.3333, 0.1667, 0.3716], ["Si", 0.5, 0.5, 0.3716], ["Si", 0.6667, 0.8333, 0.3716], ["Si", 0.5, 1.0, 0.3716], ["Si", 0.6667, 0.3333, 0.3716], ["Si", 0.8333, 0.6667, 0.3716], ["Si", 0.8333, 0.1667, 0.3716], ["C", 0.1667, 0.6667, 0.358], ["C", 0.3333, 0.0, 0.358], ["C", 0.1667, 0.1667, 0.358], ["C", 0.3333, 0.5, 0.358], ["C", 0.5, 0.8333, 0.358], ["C", 0.5, 0.3333, 0.358], ["C", 0.6667, 0.6667, 0.358], ["C", 0.8333, 0.0, 0.358], ["C", 0.6667, 0.1667, 0.358], ["C", 0.8333, 0.5, 0.358], ["C", 0.0, 0.8333, 0.358], ["C", 0.0, 0.3333, 0.358], ["H", 0.1667, 0.6667, 0.3351], ["H", 0.3333, 0.0, 0.3351], ["H", 0.1667, 0.1667, 0.3351], ["H", 0.3333, 0.5, 0.3351], ["H", 0.5, 0.8333, 0.3351], ["H", 0.5, 0.3333, 0.3351], ["H", 0.6667, 0.6667, 0.3351], ["H", 0.8333, 0.0, 0.3351], ["H", 0.6667, 0.1667, 0.3351], ["H", 0.8333, 0.5, 0.3351], ["H", 0.0, 0.8333, 0.3351], ["H", 0.0, 0.3333, 0.3351], ["Si", 0.9953, 0.497, 0.9989], ["Si", 0.172, 0.8364, 0.9981], ["Si", 0.9974, 0.0041, 0.9993], ["Si", 0.1618, 0.3267, 0.9972], ["Si", 0.3328, 0.6673, 0.0018], ["Si", 0.341, 0.1783, 0.9977], ["Si", 0.505, 0.5054, 0.9997], ["Si", 0.6619, 0.8357, 0.0009], ["Si", 0.498, 0.0007, 0.0013], ["Si", 0.6674, 0.3358, 0.0014], ["Si", 0.835, 0.674, 0.9978], ["Si", 0.8299, 0.1674, 0.0014], ["C", 0.1628, 0.6655, 0.0128], ["C", 0.3327, 0.0053, 0.0128], ["C", 0.1682, 0.1677, 0.0125], ["C", 0.3311, 0.4969, 0.0117], ["C", 0.4966, 0.8341, 0.0155], ["C", 0.5039, 0.3393, 0.0138], ["C", 0.669, 0.6712, 0.0135], ["C", 0.8311, 0.0015, 0.014], ["C", 0.6642, 0.1678, 0.0145], ["C", 0.8339, 0.5048, 0.013], ["C", 0.0036, 0.8376, 0.0114], ["C", 0.0007, 0.334, 0.0132], ["Si", 0.1654, 0.6664, 0.0536], ["Si", 0.3325, 0.0011, 0.0534], ["Si", 0.1671, 0.1669, 0.0532], ["Si", 0.3324, 0.4986, 0.0533], ["Si", 0.4995, 0.8335, 0.0548], ["Si", 0.5006, 0.3342, 0.054], ["Si", 0.6674, 0.6672, 0.0538], ["Si", 0.8331, 0.0003, 0.0541], ["Si", 0.666, 0.1666, 0.0545], ["Si", 0.8336, 0.5015, 0.0536], ["Si", 0.001, 0.8342, 0.053], ["Si", 0.001, 0.3337, 0.0536], ["C", 0.1667, 0.5, 0.0674], ["C", 0.3333, 0.8333, 0.0674], ["C", 0.1667, 1.0, 0.0674], ["C", 0.3333, 0.3333, 0.0674], ["C", 0.5, 0.6667, 0.0674], ["C", 0.5, 0.1667, 0.0674], ["C", 0.6667, 0.5, 0.0674], ["C", 0.8333, 0.8333, 0.0674], ["C", 0.6667, 1.0, 0.0674], ["C", 0.8333, 0.3333, 0.0674], ["C", 0.0, 0.6667, 0.0674], ["C", 0.0, 0.1667, 0.0674], ["Si", 0.1667, 0.5, 0.1079], ["Si", 0.3333, 0.8333, 0.1079], ["Si", 0.1667, 1.0, 0.1079], ["Si", 0.3333, 0.3333, 0.1079], ["Si", 0.5, 0.6667, 0.1079], ["Si", 0.5, 0.1667, 0.1079], ["Si", 0.6667, 0.5, 0.1079], ["Si", 0.8333, 0.8333, 0.1079], ["Si", 0.6667, 1.0, 0.1079], ["Si", 0.8333, 0.3333, 0.1079], ["Si", 0.0, 0.6667, 0.1079], ["Si", 0.0, 0.1667, 0.1079], ["C", 0.1667, 0.6667, 0.1215], ["C", 0.3333, 0.0, 0.1215], ["C", 0.1667, 0.1667, 0.1215], ["C", 0.3333, 0.5, 0.1215], ["C", 0.5, 0.8333, 0.1215], ["C", 0.5, 0.3333, 0.1215], ["C", 0.6667, 0.6667, 0.1215], ["C", 0.8333, 0.0, 0.1215], ["C", 0.6667, 0.1667, 0.1215], ["C", 0.8333, 0.5, 0.1215], ["C", 0.0, 0.8333, 0.1215], ["C", 0.0, 0.3333, 0.1215], ["Si", 0.1667, 0.6667, 0.1619], ["Si", 0.3333, 0.0, 0.1619], ["Si", 0.1667, 0.1667, 0.1619], ["Si", 0.3333, 0.5, 0.1619], ["Si", 0.5, 0.8333, 0.1619], ["Si", 0.5, 0.3333, 0.1619], ["Si", 0.6667, 0.6667, 0.1619], ["Si", 0.8333, 0.0, 0.1619], ["Si", 0.6667, 0.1667, 0.1619], ["Si", 0.8333, 0.5, 0.1619], ["Si", 0.0, 0.8333, 0.1619], ["Si", 0.0, 0.3333, 0.1619], ["C", 1.0, 0.5, 0.1753], ["C", 0.1667, 0.8333, 0.1753], ["C", 0.0, 0.0, 0.1753], ["C", 0.1667, 0.3333, 0.1753], ["C", 0.3333, 0.6667, 0.1753], ["C", 0.3333, 0.1667, 0.1753], ["C", 0.5, 0.5, 0.1753], ["C", 0.6667, 0.8333, 0.1753], ["C", 0.5, 1.0, 0.1753], ["C", 0.6667, 0.3333, 0.1753], ["C", 0.8333, 0.6667, 0.1753], ["C", 0.8333, 0.1667, 0.1753], ["Si", 1.0, 0.5, 0.2159], ["Si", 0.1667, 0.8333, 0.2159], ["Si", 0.0, 0.0, 0.2159], ["Si", 0.1667, 0.3333, 0.2159], ["Si", 0.3333, 0.6667, 0.2159], ["Si", 0.3333, 0.1667, 0.2159], ["Si", 0.5, 0.5, 0.2159], ["Si", 0.6667, 0.8333, 0.2159], ["Si", 0.5, 1.0, 0.2159], ["Si", 0.6667, 0.3333, 0.2159], ["Si", 0.8333, 0.6667, 0.2159], ["Si", 0.8333, 0.1667, 0.2159], ["C", 0.1667, 0.6667, 0.2294], ["C", 0.3333, 0.0, 0.2294], ["C", 0.1667, 0.1667, 0.2294], ["C", 0.3333, 0.5, 0.2294], ["C", 0.5, 0.8333, 0.2294], ["C", 0.5, 0.3333, 0.2294], ["C", 0.6667, 0.6667, 0.2294], ["C", 0.8333, 0.0, 0.2294], ["C", 0.6667, 0.1667, 0.2294], ["C", 0.8333, 0.5, 0.2294], ["C", 0.0, 0.8333, 0.2294], ["C", 0.0, 0.3333, 0.2294], ["H", 0.1667, 0.6667, 0.2524], ["H", 0.3333, 0.0, 0.2524], ["H", 0.1667, 0.1667, 0.2524], ["H", 0.3333, 0.5, 0.2524], ["H", 0.5, 0.8333, 0.2524], ["H", 0.5, 0.3333, 0.2524], ["H", 0.6667, 0.6667, 0.2524], ["H", 0.8333, 0.0, 0.2524], ["H", 0.6667, 0.1667, 0.2524], ["H", 0.8333, 0.5, 0.2524], ["H", 0.0, 0.8333, 0.2524], ["H", 0.0, 0.3333, 0.2524], ["Si", 0.5016, 0.8395, 0.6357], ["O", 0.9787, 0.5027, 0.621], ["O", 0.262, 0.1181, 0.8206], ["O", 0.5143, 0.3544, 0.6686], ["Si", 0.819, 0.6979, 0.9282], ["O", 0.7247, 0.4237, 0.7699], ["O", 0.6783, 0.666, 0.7519], ["Si", 0.3531, 0.8369, 0.9516], ["Si", 0.3595, 0.8341, 0.6884], ["O", 0.8571, 0.3619, 0.8101], ["O", 0.98, 0.0174, 0.965], ["O", 0.531, 0.1635, 0.7275], ["O", 0.1679, 0.3605, 0.6231], ["O", 0.0255, 0.408, 0.6692], ["O", 0.4075, 0.5817, 0.7628], ["O", 0.7451, 0.0695, 0.8788], ["Sn", 0.8407, 0.3499, 0.6496], ["O", 0.7257, 0.5094, 0.8229], ["O", 0.6086, 0.8512, 0.7747], ["O", 0.4831, 0.9841, 0.9666], ["O", 0.9559, 0.3385, 0.8745], ["O", 0.8441, 0.8754, 0.6609], ["O", 0.6981, 0.6379, 0.6803], ["O", 0.113, 0.0576, 0.6802], ["O", 0.9591, 0.194, 0.8222], ["O", 0.5126, 0.2104, 0.9157], ["Si", 0.5725, 0.6853, 0.7735], ["O", 0.9643, 0.4679, 0.9639], ["Si", 0.3769, 0.1462, 0.739], ["O", 0.2302, 0.5592, 0.8652], ["O", 0.2108, 0.288, 0.8572], ["O", 0.8029, 0.5081, 0.6615], ["O", 0.3689, 0.2166, 0.964], ["Si", 0.165, 0.8083, 0.6592], ["Si", 0.9911, 0.3006, 0.7346], ["O", 0.9725, 0.1611, 0.6559], ["Si", 0.1769, 0.2037, 0.7], ["O", 0.3835, 0.216, 0.7695], ["Si", 0.0537, 0.1494, 0.9414], ["O", 0.2652, 0.9574, 0.9047], ["O", 0.5592, 0.5443, 0.8588], ["Si", 0.409, 0.2319, 0.8035], ["O", 0.8083, 0.1932, 0.6215], ["Si", 0.5873, 0.9664, 0.7931], ["O", 0.1774, 0.4997, 0.8096], ["O", 0.5609, 0.2335, 0.8102], ["O", 0.8214, 0.6866, 0.623], ["Si", 0.8624, 0.2121, 0.8962], ["O", 0.1158, 0.4682, 0.7318], ["O", 0.6795, 0.3331, 0.9655], ["Si", 0.2264, 0.1469, 0.8535], ["Si", 0.6687, 0.4748, 0.6826], ["Si", 0.3275, 0.8687, 0.7523], ["O", 0.9527, 0.1678, 0.9184], ["Si", 0.5912, 0.9586, 0.8633], ["O", 0.2667, 0.9733, 0.7415], ["Si", 0.4148, 0.0943, 0.8916], ["O", 0.6481, 0.8424, 0.9671], ["O", 0.0975, 0.9998, 0.8692], ["O", 0.5438, 0.7987, 0.875], ["O", 0.3405, 0.6857, 0.9669], ["O", 0.4969, 0.8472, 0.6699], ["Si", 0.8828, 0.2328, 0.7973], ["O", 0.8285, 0.265, 0.7261], ["Si", 0.8201, 0.3219, 0.9513], ["Si", 0.991, 0.0217, 0.6557], ["O", 0.3613, 0.6937, 0.6219], ["O", 0.8463, 0.693, 0.9634], ["Si", 0.8389, 0.719, 0.658], ["O", 0.7277, 0.1176, 0.7845], ["O", 0.1441, 0.0969, 0.9221], ["O", 0.4404, 0.3919, 0.8121], ["O", 0.6415, 0.8367, 0.6221], ["O", 0.391, 0.8374, 0.7221], ["Sn", 0.2102, 0.5406, 0.7697], ["O", 0.9782, 0.7993, 0.9129], ["O", 0.722, 0.5259, 0.9205], ["O", 0.0049, 0.7692, 0.6679], ["O", 0.3749, 0.1892, 0.8705], ["O", 0.2316, 0.3387, 0.6772], ["O", 0.3125, 0.219, 0.7175], ["O", 0.6033, 0.6642, 0.8071], ["O", 0.6371, 0.3268, 0.6207], ["Sn", 0.0956, 0.3764, 0.8439], ["O", 0.4451, 0.9572, 0.7777], ["Sn", 0.4154, 0.5857, 0.8736], ["O", 0.4175, 0.8149, 0.9222], ["Si", 0.718, 0.3801, 0.8029], ["O", 0.7979, 0.2885, 0.9181], ["O", 0.1415, 0.2974, 0.962], ["Si", 0.496, 0.3354, 0.6347], ["O", 0.5228, 0.5202, 0.9648], ["O", 0.2027, 0.8306, 0.9631], ["O", 0.5003, 0.4789, 0.621], ["O", 0.2129, 0.6972, 0.6737], ["O", 0.6986, 0.4256, 0.7134], ["Si", 0.6876, 0.2614, 0.7126], ["Si", 0.1113, 0.9559, 0.9025], ["O", 0.499, 0.9794, 0.6213], ["Sn", 0.5273, 0.3765, 0.9362], ["O", 0.1761, 0.8301, 0.6242], ["Si", 0.5845, 0.529, 0.8255], ["O", 0.4894, 0.0235, 0.873], ["O", 0.2021, 0.72, 0.7651], ["O", 0.5856, 0.9526, 0.828], ["O", 0.8198, 0.184, 0.9669], ["O", 0.4336, 0.5278, 0.9142], ["O", 0.3541, 0.1927, 0.6222], ["O", 0.7312, 0.7782, 0.9193], ["O", 0.0459, 0.1988, 0.7192], ["Si", 0.1054, 0.3286, 0.6563], ["O", 0.3064, 0.9466, 0.6753], ["Sn", 0.5384, 0.7218, 0.934], ["Sn", 0.8378, 0.6182, 0.7494], ["O", 0.0398, 0.0105, 0.6227], ["O", 0.9909, 0.281, 0.7693], ["O", 0.689, 0.227, 0.6787]]}, "structure_after_r2scan": {"lattice_angstrom": [[9.228, 5.328, 0.0], [-9.228, 5.328, 0.0], [0.0, 0.0, 46.649]], "sites_fractional": [["Si", 0.9979, 0.5003, 0.5877], ["Si", 0.1684, 0.8317, 0.5899], ["Si", 0.0055, 0.0017, 0.5883], ["Si", 0.1659, 0.3373, 0.5889], ["Si", 0.3376, 0.67, 0.5874], ["Si", 0.3347, 0.1692, 0.5876], ["Si", 0.5006, 0.4992, 0.5872], ["Si", 0.6663, 0.8354, 0.5871], ["Si", 0.501, 0.9992, 0.5869], ["Si", 0.6636, 0.3323, 0.5857], ["Si", 0.8326, 0.6689, 0.5895], ["Si", 0.8315, 0.1719, 0.588], ["C", 0.1674, 0.6667, 0.5748], ["C", 0.332, 0.9998, 0.5752], ["C", 0.168, 0.1701, 0.5747], ["C", 0.3336, 0.5006, 0.5747], ["C", 0.5008, 0.8343, 0.5722], ["C", 0.4984, 0.3332, 0.5724], ["C", 0.6665, 0.6676, 0.5746], ["C", 0.8359, 0.0025, 0.5755], ["C", 0.6641, 0.1663, 0.5731], ["C", 0.8303, 0.5014, 0.5742], ["C", 0.0012, 0.8321, 0.5752], ["C", 0.9999, 0.3339, 0.5738], ["Si", 0.1672, 0.6672, 0.5342], ["Si", 0.333, 1.0, 0.5342], ["Si", 0.1673, 0.1679, 0.5341], ["Si", 0.3335, 0.5003, 0.534], ["Si", 0.5004, 0.8337, 0.533], ["Si", 0.4999, 0.3334, 0.533], ["Si", 0.667, 0.667, 0.5339], ["Si", 0.8343, 0.001, 0.5343], ["Si", 0.6664, 0.1666, 0.5333], ["Si", 0.8331, 0.5009, 0.5338], ["Si", 0.0006, 0.8329, 0.5344], ["Si", 0.0005, 0.3336, 0.5338], ["C", 0.1667, 0.5, 0.5201], ["C", 0.3333, 0.8333, 0.5201], ["C", 0.1667, 1.0, 0.5201], ["C", 0.3333, 0.3333, 0.5201], ["C", 0.5, 0.6667, 0.5201], ["C", 0.5, 0.1667, 0.5201], ["C", 0.6667, 0.5, 0.5201], ["C", 0.8333, 0.8333, 0.5201], ["C", 0.6667, 1.0, 0.5201], ["C", 0.8333, 0.3333, 0.5201], ["C", 0.0, 0.6667, 0.5201], ["C", 0.0, 0.1667, 0.5201], ["Si", 0.1667, 0.5, 0.4795], ["Si", 0.3333, 0.8333, 0.4795], ["Si", 0.1667, 1.0, 0.4795], ["Si", 0.3333, 0.3333, 0.4795], ["Si", 0.5, 0.6667, 0.4795], ["Si", 0.5, 0.1667, 0.4795], ["Si", 0.6667, 0.5, 0.4795], ["Si", 0.8333, 0.8333, 0.4795], ["Si", 0.6667, 1.0, 0.4795], ["Si", 0.8333, 0.3333, 0.4795], ["Si", 0.0, 0.6667, 0.4795], ["Si", 0.0, 0.1667, 0.4795], ["C", 0.1667, 0.6667, 0.466], ["C", 0.3333, 0.0, 0.466], ["C", 0.1667, 0.1667, 0.466], ["C", 0.3333, 0.5, 0.466], ["C", 0.5, 0.8333, 0.466], ["C", 0.5, 0.3333, 0.466], ["C", 0.6667, 0.6667, 0.466], ["C", 0.8333, 0.0, 0.466], ["C", 0.6667, 0.1667, 0.466], ["C", 0.8333, 0.5, 0.466], ["C", 0.0, 0.8333, 0.466], ["C", 0.0, 0.3333, 0.466], ["Si", 0.1667, 0.6667, 0.4255], ["Si", 0.3333, 0.0, 0.4255], ["Si", 0.1667, 0.1667, 0.4255], ["Si", 0.3333, 0.5, 0.4255], ["Si", 0.5, 0.8333, 0.4255], ["Si", 0.5, 0.3333, 0.4255], ["Si", 0.6667, 0.6667, 0.4255], ["Si", 0.8333, 0.0, 0.4255], ["Si", 0.6667, 0.1667, 0.4255], ["Si", 0.8333, 0.5, 0.4255], ["Si", 0.0, 0.8333, 0.4255], ["Si", 0.0, 0.3333, 0.4255], ["C", 1.0, 0.5, 0.4122], ["C", 0.1667, 0.8333, 0.4122], ["C", 0.0, 0.0, 0.4122], ["C", 0.1667, 0.3333, 0.4122], ["C", 0.3333, 0.6667, 0.4122], ["C", 0.3333, 0.1667, 0.4122], ["C", 0.5, 0.5, 0.4122], ["C", 0.6667, 0.8333, 0.4122], ["C", 0.5, 1.0, 0.4122], ["C", 0.6667, 0.3333, 0.4122], ["C", 0.8333, 0.6667, 0.4122], ["C", 0.8333, 0.1667, 0.4122], ["Si", 1.0, 0.5, 0.3716], ["Si", 0.1667, 0.8333, 0.3716], ["Si", 0.0, 0.0, 0.3716], ["Si", 0.1667, 0.3333, 0.3716], ["Si", 0.3333, 0.6667, 0.3716], ["Si", 0.3333, 0.1667, 0.3716], ["Si", 0.5, 0.5, 0.3716], ["Si", 0.6667, 0.8333, 0.3716], ["Si", 0.5, 1.0, 0.3716], ["Si", 0.6667, 0.3333, 0.3716], ["Si", 0.8333, 0.6667, 0.3716], ["Si", 0.8333, 0.1667, 0.3716], ["C", 0.1667, 0.6667, 0.358], ["C", 0.3333, 0.0, 0.358], ["C", 0.1667, 0.1667, 0.358], ["C", 0.3333, 0.5, 0.358], ["C", 0.5, 0.8333, 0.358], ["C", 0.5, 0.3333, 0.358], ["C", 0.6667, 0.6667, 0.358], ["C", 0.8333, 0.0, 0.358], ["C", 0.6667, 0.1667, 0.358], ["C", 0.8333, 0.5, 0.358], ["C", 0.0, 0.8333, 0.358], ["C", 0.0, 0.3333, 0.358], ["H", 0.1667, 0.6667, 0.3351], ["H", 0.3333, 0.0, 0.3351], ["H", 0.1667, 0.1667, 0.3351], ["H", 0.3333, 0.5, 0.3351], ["H", 0.5, 0.8333, 0.3351], ["H", 0.5, 0.3333, 0.3351], ["H", 0.6667, 0.6667, 0.3351], ["H", 0.8333, 0.0, 0.3351], ["H", 0.6667, 0.1667, 0.3351], ["H", 0.8333, 0.5, 0.3351], ["H", 0.0, 0.8333, 0.3351], ["H", 0.0, 0.3333, 0.3351], ["Si", 0.9958, 0.4951, 0.9991], ["Si", 0.1713, 0.8337, 0.9984], ["Si", 0.9974, 0.0012, 0.9996], ["Si", 0.1635, 0.3249, 0.9975], ["Si", 0.3316, 0.6642, 0.0017], ["Si", 0.3418, 0.1751, 0.9978], ["Si", 0.5052, 0.5023, 0.9995], ["Si", 0.6605, 0.8316, 0.9995], ["Si", 0.4976, 0.9976, 0.0011], ["Si", 0.6679, 0.3331, 0.0012], ["Si", 0.8354, 0.671, 0.9985], ["Si", 0.8303, 0.1652, 0.0011], ["C", 0.1616, 0.6626, 0.0132], ["C", 0.3323, 0.0023, 0.0131], ["C", 0.168, 0.1646, 0.0128], ["C", 0.3313, 0.4947, 0.0117], ["C", 0.4964, 0.8312, 0.0152], ["C", 0.504, 0.3362, 0.0139], ["C", 0.6684, 0.6687, 0.0134], ["C", 0.8293, 0.998, 0.0134], ["C", 0.6638, 0.1647, 0.0142], ["C", 0.8334, 0.5017, 0.0131], ["C", 0.0031, 0.8351, 0.0119], ["C", 0.0009, 0.3313, 0.0131], ["Si", 0.1652, 0.6659, 0.0536], ["Si", 0.3329, 0.001, 0.0534], ["Si", 0.1676, 0.1667, 0.0532], ["Si", 0.3327, 0.4985, 0.0531], ["Si", 0.5001, 0.8334, 0.0545], ["Si", 0.5011, 0.3341, 0.0539], ["Si", 0.6675, 0.6674, 0.0536], ["Si", 0.8325, 0.9996, 0.0537], ["Si", 0.6659, 0.1661, 0.0543], ["Si", 0.8336, 0.5011, 0.0536], ["Si", 0.0014, 0.8342, 0.0531], ["Si", 0.0012, 0.3336, 0.0535], ["C", 0.1667, 0.5, 0.0674], ["C", 0.3333, 0.8333, 0.0674], ["C", 0.1667, 1.0, 0.0674], ["C", 0.3333, 0.3333, 0.0674], ["C", 0.5, 0.6667, 0.0674], ["C", 0.5, 0.1667, 0.0674], ["C", 0.6667, 0.5, 0.0674], ["C", 0.8333, 0.8333, 0.0674], ["C", 0.6667, 1.0, 0.0674], ["C", 0.8333, 0.3333, 0.0674], ["C", 0.0, 0.6667, 0.0674], ["C", 0.0, 0.1667, 0.0674], ["Si", 0.1667, 0.5, 0.1079], ["Si", 0.3333, 0.8333, 0.1079], ["Si", 0.1667, 1.0, 0.1079], ["Si", 0.3333, 0.3333, 0.1079], ["Si", 0.5, 0.6667, 0.1079], ["Si", 0.5, 0.1667, 0.1079], ["Si", 0.6667, 0.5, 0.1079], ["Si", 0.8333, 0.8333, 0.1079], ["Si", 0.6667, 1.0, 0.1079], ["Si", 0.8333, 0.3333, 0.1079], ["Si", 0.0, 0.6667, 0.1079], ["Si", 0.0, 0.1667, 0.1079], ["C", 0.1667, 0.6667, 0.1215], ["C", 0.3333, 0.0, 0.1215], ["C", 0.1667, 0.1667, 0.1215], ["C", 0.3333, 0.5, 0.1215], ["C", 0.5, 0.8333, 0.1215], ["C", 0.5, 0.3333, 0.1215], ["C", 0.6667, 0.6667, 0.1215], ["C", 0.8333, 0.0, 0.1215], ["C", 0.6667, 0.1667, 0.1215], ["C", 0.8333, 0.5, 0.1215], ["C", 0.0, 0.8333, 0.1215], ["C", 0.0, 0.3333, 0.1215], ["Si", 0.1667, 0.6667, 0.1619], ["Si", 0.3333, 0.0, 0.1619], ["Si", 0.1667, 0.1667, 0.1619], ["Si", 0.3333, 0.5, 0.1619], ["Si", 0.5, 0.8333, 0.1619], ["Si", 0.5, 0.3333, 0.1619], ["Si", 0.6667, 0.6667, 0.1619], ["Si", 0.8333, 0.0, 0.1619], ["Si", 0.6667, 0.1667, 0.1619], ["Si", 0.8333, 0.5, 0.1619], ["Si", 0.0, 0.8333, 0.1619], ["Si", 0.0, 0.3333, 0.1619], ["C", 1.0, 0.5, 0.1753], ["C", 0.1667, 0.8333, 0.1753], ["C", 0.0, 0.0, 0.1753], ["C", 0.1667, 0.3333, 0.1753], ["C", 0.3333, 0.6667, 0.1753], ["C", 0.3333, 0.1667, 0.1753], ["C", 0.5, 0.5, 0.1753], ["C", 0.6667, 0.8333, 0.1753], ["C", 0.5, 1.0, 0.1753], ["C", 0.6667, 0.3333, 0.1753], ["C", 0.8333, 0.6667, 0.1753], ["C", 0.8333, 0.1667, 0.1753], ["Si", 1.0, 0.5, 0.2159], ["Si", 0.1667, 0.8333, 0.2159], ["Si", 0.0, 0.0, 0.2159], ["Si", 0.1667, 0.3333, 0.2159], ["Si", 0.3333, 0.6667, 0.2159], ["Si", 0.3333, 0.1667, 0.2159], ["Si", 0.5, 0.5, 0.2159], ["Si", 0.6667, 0.8333, 0.2159], ["Si", 0.5, 1.0, 0.2159], ["Si", 0.6667, 0.3333, 0.2159], ["Si", 0.8333, 0.6667, 0.2159], ["Si", 0.8333, 0.1667, 0.2159], ["C", 0.1667, 0.6667, 0.2294], ["C", 0.3333, 0.0, 0.2294], ["C", 0.1667, 0.1667, 0.2294], ["C", 0.3333, 0.5, 0.2294], ["C", 0.5, 0.8333, 0.2294], ["C", 0.5, 0.3333, 0.2294], ["C", 0.6667, 0.6667, 0.2294], ["C", 0.8333, 0.0, 0.2294], ["C", 0.6667, 0.1667, 0.2294], ["C", 0.8333, 0.5, 0.2294], ["C", 0.0, 0.8333, 0.2294], ["C", 0.0, 0.3333, 0.2294], ["H", 0.1667, 0.6667, 0.2524], ["H", 0.3333, 0.0, 0.2524], ["H", 0.1667, 0.1667, 0.2524], ["H", 0.3333, 0.5, 0.2524], ["H", 0.5, 0.8333, 0.2524], ["H", 0.5, 0.3333, 0.2524], ["H", 0.6667, 0.6667, 0.2524], ["H", 0.8333, 0.0, 0.2524], ["H", 0.6667, 0.1667, 0.2524], ["H", 0.8333, 0.5, 0.2524], ["H", 0.0, 0.8333, 0.2524], ["H", 0.0, 0.3333, 0.2524], ["Si", 0.5077, 0.838, 0.6352], ["O", 0.9836, 0.4968, 0.6215], ["O", 0.2432, 0.0911, 0.8205], ["O", 0.5227, 0.3474, 0.6694], ["Si", 0.8277, 0.6912, 0.9292], ["O", 0.7096, 0.3684, 0.7729], ["O", 0.6173, 0.5991, 0.7467], ["Si", 0.3484, 0.8286, 0.9519], ["Si", 0.3662, 0.8237, 0.6876], ["O", 0.8044, 0.238, 0.8085], ["O", 0.9823, 0.0133, 0.9653], ["O", 0.5344, 0.1503, 0.7281], ["O", 0.1689, 0.35, 0.6237], ["O", 0.0334, 0.4003, 0.6701], ["O", 0.3669, 0.4769, 0.7733], ["O", 0.7578, 0.0625, 0.8794], ["Sn", 0.85, 0.3405, 0.6496], ["O", 0.7246, 0.4238, 0.8282], ["O", 0.5279, 0.7352, 0.7884], ["O", 0.48, 0.9771, 0.9664], ["O", 0.9782, 0.3326, 0.874], ["O", 0.8471, 0.865, 0.662], ["O", 0.7104, 0.6268, 0.6825], ["O", 0.1191, 0.0444, 0.6783], ["O", 0.9881, 0.1588, 0.824], ["O", 0.5189, 0.2103, 0.915], ["Si", 0.5371, 0.5988, 0.7762], ["O", 0.9657, 0.4654, 0.964], ["Si", 0.3794, 0.1274, 0.74], ["O", 0.279, 0.5529, 0.8512], ["O", 0.2258, 0.2766, 0.8599], ["O", 0.8118, 0.4948, 0.6629], ["O", 0.3711, 0.2091, 0.9641], ["Si", 0.1701, 0.8007, 0.6595], ["Si", 0.9844, 0.2622, 0.7366], ["O", 0.9754, 0.1527, 0.6578], ["Si", 0.1805, 0.1854, 0.6992], ["O", 0.3824, 0.2036, 0.7701], ["Si", 0.061, 0.1451, 0.9421], ["O", 0.2736, 0.9515, 0.907], ["O", 0.604, 0.5557, 0.8563], ["Si", 0.3954, 0.1961, 0.8044], ["O", 0.8141, 0.1847, 0.6218], ["Si", 0.5863, 0.901, 0.7973], ["O", 0.0891, 0.4522, 0.8075], ["O", 0.5306, 0.1677, 0.8098], ["O", 0.8239, 0.6757, 0.6241], ["Si", 0.8761, 0.2095, 0.896], ["O", 0.0977, 0.4345, 0.7373], ["O", 0.682, 0.329, 0.965], ["Si", 0.2264, 0.1267, 0.8543], ["Si", 0.6784, 0.4627, 0.6835], ["Si", 0.3572, 0.8552, 0.7528], ["O", 0.961, 0.1637, 0.9189], ["Si", 0.5993, 0.9433, 0.8666], ["O", 0.2849, 0.9548, 0.7459], ["Si", 0.422, 0.0834, 0.8927], ["O", 0.6397, 0.8295, 0.9657], ["O", 0.0999, 0.9852, 0.8712], ["O", 0.5566, 0.7839, 0.8806], ["O", 0.3314, 0.6788, 0.9671], ["O", 0.5055, 0.8427, 0.6694], ["Si", 0.8851, 0.1501, 0.7983], ["O", 0.822, 0.2323, 0.7287], ["Si", 0.8242, 0.3202, 0.9507], ["Si", 0.9913, 0.0122, 0.6554], ["O", 0.3662, 0.6923, 0.6219], ["O", 0.8495, 0.6875, 0.9643], ["Si", 0.8453, 0.7108, 0.6589], ["O", 0.7557, 0.9905, 0.7895], ["O", 0.1506, 0.0902, 0.9231], ["O", 0.4489, 0.3544, 0.8185], ["O", 0.648, 0.8361, 0.6219], ["O", 0.4032, 0.8224, 0.7211], ["Sn", 0.2029, 0.5129, 0.7733], ["O", 0.9901, 0.7894, 0.9151], ["O", 0.7284, 0.5205, 0.9212], ["O", 0.0097, 0.7577, 0.6691], ["O", 0.3797, 0.1624, 0.8683], ["O", 0.2381, 0.3262, 0.6778], ["O", 0.3089, 0.1907, 0.7179], ["O", 0.6508, 0.5897, 0.7994], ["O", 0.6405, 0.3233, 0.6212], ["Sn", 0.1073, 0.3553, 0.8423], ["O", 0.4923, 0.9417, 0.7752], ["Sn", 0.4383, 0.5635, 0.8714], ["O", 0.4126, 0.8081, 0.9222], ["Si", 0.6972, 0.299, 0.8045], ["O", 0.8114, 0.2891, 0.9172], ["O", 0.146, 0.2933, 0.9624], ["Si", 0.5004, 0.3319, 0.6353], ["O", 0.5245, 0.5115, 0.9649], ["O", 0.2005, 0.8279, 0.9635], ["O", 0.504, 0.4757, 0.622], ["O", 0.2193, 0.688, 0.6732], ["O", 0.708, 0.4117, 0.7151], ["Si", 0.692, 0.242, 0.7132], ["Si", 0.1183, 0.9467, 0.9045], ["O", 0.5034, 0.9781, 0.6216], ["Sn", 0.5322, 0.3719, 0.937], ["O", 0.1782, 0.8271, 0.6247], ["Si", 0.6104, 0.4817, 0.8271], ["O", 0.4996, 0.0069, 0.8772], ["O", 0.2382, 0.7078, 0.7674], ["O", 0.5765, 0.919, 0.8319], ["O", 0.8207, 0.1816, 0.9665], ["O", 0.4497, 0.5246, 0.9128], ["O", 0.3566, 0.1907, 0.6228], ["O", 0.7499, 0.7802, 0.9195], ["O", 0.0472, 0.1771, 0.7179], ["Si", 0.1117, 0.3193, 0.6571], ["O", 0.3113, 0.9371, 0.6765], ["Sn", 0.5534, 0.736, 0.9281], ["Sn", 0.7834, 0.562, 0.7541], ["O", 0.0343, 0.0038, 0.6223], ["O", 0.9795, 0.2094, 0.7692], ["O", 0.6981, 0.2173, 0.6795]]}, "definitions": "The barrier for holes is the channel's valence edge less the insulator's, and that for electrons is the insulator's conduction edge less the channel's. By our own rule, the glass's valence edge passes over one filled level for every 20 anions, which in oxides usually puts it 0.2 to 0.7 eV under the highest, and with nitrogen can put it further. Its conduction edge passes over up to as many empty levels that are spread over fewer than ten atoms.", "run_times": ["r²SCAN and HSE06 on the channel's crystal (8 atoms): 8 s on 16 vCPUs (Intel Xeon).", "melt, quench and vibrations of the glass with PET-MAD, 6 runs (120 atoms): 2,360 to 2,807 s each on 4 vCPUs (AMD EPYC).", "r²SCAN relaxation of the glass in the DFT code, 6 runs (120 atoms): 118 to 1,053 s each on 16 vCPUs (AMD EPYC, Intel Xeon).", "levels of the glass in the DFT code, once with HSE06 and twice with dielectric-dependent PBE0, 6 runs (120 atoms): 264 to 503 s each on 16 vCPUs (AMD EPYC, Intel Xeon).", "melt and quench of the insulator on the channel with PET-MAD, 10 runs (285 atoms): 731 to 1,757 s each on 16 vCPUs (AMD EPYC, Intel Xeon).", "r²SCAN relaxation of the stack in the DFT code, 10 runs (381 atoms): 177 to 493 s each on 16 vCPUs (AMD EPYC, Intel Xeon)."]}